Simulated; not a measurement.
{"formula": "SrInNbO5", "space_group": "C2/c", "property": "electric field gradients and quadrupole couplings", "method": {"name": "r²SCAN", "program": "dft", "known_error": "In our tests on 74 crystals, 83 quadrupole couplings of various elements lay typically 10% from the measured ones, and within 25% four times in five, though small ones can be far off."}, "notes": ["The gradients are for atoms at rest. Vzz is the tensor's principal value of largest size. A coupling is the size of eQVzz/h, for the isotope's tabulated quadrupole moment Q (Stone, IAEA, INDC(NDS)-0833, 2021). A site's number counts its element's sites in the structure's order.", "Spin–orbit coupling is left out, which can move the gradients at and beside In. In our tests it moved some heavy elements' by next to nothing, and Bi's in Bi₂Se₃ by over half.", "The remaining notes are on the crystal's structure and ground state.", "In a wide-gap oxide of Ti, V, Nb, Ta, Mo or W, the gap in r²SCAN is typically 0 to 15% below the measured edge of absorption, by our tests."], "caution": "Some of these results are doubtful; see the notes after them.", "values": {"sites": {"Sr": {"Vzz_1e21_V_per_m2": 9.71, "asymmetry": 0.29, "isotope": "87Sr", "quadrupole_coupling_size_MHz": 71.6, "highest_NQR_line_MHz": 11.9}, "In": {"Vzz_1e21_V_per_m2": 6.16, "asymmetry": 0.12, "Vzz_axis": "at 48° to its shortest bond (to O)", "isotope": "115In", "quadrupole_coupling_size_MHz": 115, "highest_NQR_line_MHz": 19.1}, "Nb": {"Vzz_1e21_V_per_m2": -5.88, "asymmetry": 0.89, "isotope": "93Nb", "quadrupole_coupling_size_MHz": 45.5, "highest_NQR_line_MHz": 7.07}, "O1": {"Vzz_1e21_V_per_m2": -2.39, "asymmetry": 0.1, "isotope": "17O", "quadrupole_coupling_size_MHz": 1.48, "highest_NQR_line_MHz": 0.443}, "O2": {"Vzz_1e21_V_per_m2": 5.44, "asymmetry": 0.06, "isotope": "17O", "quadrupole_coupling_size_MHz": 3.37, "highest_NQR_line_MHz": 1.01}, "O3": {"Vzz_1e21_V_per_m2": 4.73, "asymmetry": 0.15, "isotope": "17O", "quadrupole_coupling_size_MHz": 2.93, "highest_NQR_line_MHz": 0.874}}}, "structure": {"cell": {"a": 7.104, "b": 9.598, "c": 7.69, "beta": 114.21}, "sites": [["Sr", "4e", 0, 0.3229, 0.25], ["In", "4e", 0, 0.6892, 0.25], ["Nb", "4a", 0, 0, 0], ["O", "4e", 0, 0.0514, 0.25], ["O", "8f", 0.0964, 0.1967, 0.5803], ["O", "8f", 0.2074, 0.4512, 0.9196]], "relaxed_in": "r²SCAN", "starting_structure": "a guess, made by putting other elements into a known structure and scaling its cell"}, "ground_state": {"method": "r²SCAN", "program": "dft", "energy_above_hull_meV_per_atom": 120, "magnetic_order": "none"}, "notes_on_the_results": {"notes": ["By Löwdin's projections, In's p orbital along the axis of Vzz holds 0.38 electrons, and the two across it 0.41 each on average. These counts move charge from anions to cations, so they compare only between sites with like neighbours, and to about 0.03 electron. In our tests an imbalance of under 0.2 electron followed the gradient poorly.", "Where the asymmetry is near 1, Vzz's sign and axis say little."]}, "run_times": {"this_property": ["r²SCAN single point with electric field gradients (16 atoms, 160 k-points): 10 s on 16 vCPUs (AMD EPYC).", "r²SCAN single point (16 atoms, 160 k-points): 9 s on 16 vCPUs (AMD EPYC).", "Together these used 5.1 vCPU-minutes."]}}